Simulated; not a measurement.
{"formula": "BaWS4", "space_group": "P2_1/c", "property": "Bader charges", "method": {"name": "r²SCAN+rVV10, with Bader's analysis of the density", "program": "our DFT code", "known_error": "In our tests on over 100 crystals, our DFT code's and VASP's mean charges of an element differed by 0.01 e in the median, and by about 0.3 e at most, in perchlorates, where our DFT code's match a calculation with all the electrons."}, "notes": ["Sites are numbered by element in the order of the structure's list, and are given only where an element's atoms differ by 0.05 e or more.", "A Bader charge is not an oxidation state: in a salt it's usually smaller, and in an alloy it also counts how the atoms share the space.", "Our own script averages the atoms' charges, and gives any maximum of the density on a bond between two like atoms of a non-metal or metalloid to those atoms.", "The values leave out spin–orbit coupling.", "The remaining notes are on the crystal's structure and ground state.", "The gap in r²SCAN+rVV10 is typically 20 to 30% too narrow, by our tests."], "structure": {"cell": {"a": 8.153, "b": 9.485, "c": 10.87, "beta": 126.65}, "sites": [["Ba", "4e", 0.1417, 0.1772, 0.2573], ["W", "4e", 0.3239, 0.6787, 0.2045], ["S", "4e", 0.1069, 0.6442, 0.6227], ["S", "4e", 0.2353, 0.5128, 0.2952], ["S", "4e", 0.331, 0.6058, 0.0177], ["S", "4e", 0.37, 0.2513, 0.1126]], "relaxed_in": "r²SCAN+rVV10", "starting_structure": "a calculated one from the Alexandria database"}, "values": {"mean_charges_e": {"Ba": 1.55, "W": 1.85, "S": -0.85}, "charges_of_unlike_sites_e": {"S1": -0.89, "S2": -0.87, "S3": -0.82, "S4": -0.82}, "mean_basin_volumes_Å3": {"Ba": 26.7, "W": 15.2, "S": 31.7}}, "ground_state": {"method": "r²SCAN+rVV10", "program": "our DFT code", "energy_above_hull_meV_per_atom": 51, "magnetic_order": "none"}, "run_times": {"this_property": ["Our DFT code, r²SCAN+rVV10 single point with Bader charges (24 atoms, 60 k-points): 29 s on 16 vCPUs (AMD EPYC)."]}}